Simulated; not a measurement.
{"formula": "Mn2Sn3O8", "space_group": "C2/m", "property": "electric field gradients and quadrupole couplings", "method": {"name": "r²SCAN+U (U = 1.7 eV on Mn)", "program": "dft", "known_error": "In our tests on 74 crystals, none a known magnet or with a U, 83 quadrupole couplings lay typically 10% from the measured ones, but small ones can be far off, and in four salts with nearly degenerate d orbitals Fe's Mössbauer splittings were mostly 1.6 to 3 times too large."}, "notes": ["The gradients are for atoms at rest. Vzz is the tensor's principal value of largest size. A coupling is the size of eQVzz/h, for the isotope's tabulated quadrupole moment Q (Stone, IAEA, INDC(NDS)-0833, 2021). A site's number counts its element's sites in the structure's order.", "Spin–orbit coupling is left out, which can move the gradients at and beside Sn. In our tests it moved some heavy elements' by next to nothing, and Bi's in Bi₂Se₃ by over half.", "The gradients are those of the magnetic state, whose order, uneven filling of the orbitals or slight distortion can give a site a gradient or an asymmetry that the structure's symmetry forbids. Where it makes a site's atoms differ, the largest is given. An NQR line leaves out the hyperfine field of that order, which would split it.", "The remaining notes are on the crystal's structure and ground state.", "In our tests on oxides of divalent Mn or Ni, the gap in r²SCAN with a U was mostly too narrow, by up to 1.8 eV.", "r²SCAN+U can choose the wrong magnetic order, or give one to a crystal that really has none."], "caution": "Some of these results are doubtful; see the notes after them.", "structure": {"cell": {"a": 10.344, "b": 6.214, "c": 5.384, "beta": 102.25}, "sites": [["Mn", "4i", 0.2951, 0, 0.9089], ["Sn", "2a", 0, 0, 0], ["Sn", "4h", 0, 0.257, 0.5], ["O", "4i", 0.1016, 0, 0.3716], ["O", "4i", 0.3953, 0, 0.6162], ["O", "8j", 0.1187, 0.2252, 0.8676]], "relaxed_in": "r²SCAN+U (U = 1.7 eV on Mn)", "starting_structure": "a calculated one from the Alexandria database"}, "values": {"sites": {"Mn": {"Vzz_1e21_V_per_m2": 2.35, "asymmetry": 0.0, "Vzz_axis": "at 58° to its shortest bond (to O)", "isotope": "55Mn", "quadrupole_coupling_size_MHz": 18.8, "highest_NQR_line_MHz": 5.63}, "Sn1": {"Vzz_1e21_V_per_m2": -7.11, "asymmetry": 0.11}, "Sn2": {"Vzz_1e21_V_per_m2": 6.2, "asymmetry": 0.89}, "O1": {"Vzz_1e21_V_per_m2": -5.37, "asymmetry": 0.01, "isotope": "17O", "quadrupole_coupling_size_MHz": 3.32, "highest_NQR_line_MHz": 0.996}, "O2": {"Vzz_1e21_V_per_m2": -8.78, "asymmetry": 0.29, "isotope": "17O", "quadrupole_coupling_size_MHz": 5.43, "highest_NQR_line_MHz": 1.6}, "O3": {"Vzz_1e21_V_per_m2": -4.85, "asymmetry": 0.62, "isotope": "17O", "quadrupole_coupling_size_MHz": 3.0, "highest_NQR_line_MHz": 0.845}}}, "ground_state": {"method": "r²SCAN+U", "program": "dft", "energy_above_hull_meV_per_atom": 57, "magnetic_order": "antiferromagnetic"}, "notes_on_the_results": {"notes": ["By Löwdin's projections, Mn's d orbitals hold 5.20 electrons, and dxy + dx²−y² − (dxz + dyz)/2 − dz² is +0.02, with z along the axis of Vzz. These counts move charge from anions to cations, so they compare only between sites with like neighbours, and to about 0.03 electron. A positive imbalance makes Vzz more positive, but uneven p orbitals, which aren't counted, often outweigh it.", "Where the asymmetry is near 1, Vzz's sign and axis say little."]}, "run_times": {"this_property": ["r²SCAN+U single point with electric field gradients (26 atoms, 108 k-points, spin-polarised): 20 s on 16 vCPUs (AMD EPYC).", "r²SCAN+U single point (26 atoms, 108 k-points, spin-polarised): 28 s on 16 vCPUs (AMD EPYC).", "Together these used 13 vCPU-minutes."]}}